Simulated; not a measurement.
{"formula": "Ti2Ag", "space_group": "I4/mmm", "property": "cell", "units": {"volume": "Å³ per atom", "a": "Å", "c": "Å"}, "notes": ["A calculated cell leaves out zero-point and thermal expansion, unless its method names them.", "The starting structure is a calculated one from the Materials Project, with 3 atoms in the primitive cell.", "A method without structure_from relaxed the crystal itself. Its time sums all of its runs on this crystal, with any search of magnetic orders. A method with structure_from starts from that ground state, whose runs its time leaves out, and so does one with relaxed_again_from, which then relaxes the crystal by its own method. Runs on elements and free atoms, which many crystals share, are mostly left out too. Machines differ, so like runs' times can differ severalfold. K-points are counted before symmetry."], "calculated": {"learned potentials": [{"method": "MACE-MPA-0 (a learned potential that was trained on PBE), at its own relaxed structure and not DFT's", "program": "UPET 0.3.1; MACE 0.3.16; ASE 3.30", "calculation": "a look by learned potentials", "values": {"volume": 17.21}, "vCPU_hours": 0.29, "longest_run": "The learned potentials MACE-MPA-0, PET-MAD, PET-OMat and PET-OMATPES, relaxation in each (2 atoms): 41 s on 4 vCPUs (AMD EPYC)", "time_is_shared_with": ["PET-MAD", "PET-OMATPES", "PET-OMat"]}, {"method": "PET-MAD (a learned potential that was trained on r²SCAN), at its own relaxed structure and not DFT's", "program": "UPET 0.3.1; MACE 0.3.16; ASE 3.30", "calculation": "a look by learned potentials", "values": {"volume": 17.12}, "vCPU_hours": 0.29, "longest_run": "The learned potentials MACE-MPA-0, PET-MAD, PET-OMat and PET-OMATPES, relaxation in each (2 atoms): 41 s on 4 vCPUs (AMD EPYC)", "time_is_shared_with": ["PET-OMATPES", "PET-OMat", "MACE-MPA-0"]}, {"method": "PET-OMat (a learned potential that was trained on PBE), at its own relaxed structure and not DFT's", "program": "UPET 0.3.1; MACE 0.3.16; ASE 3.30", "calculation": "a look by learned potentials", "values": {"volume": 17.31}, "vCPU_hours": 0.29, "longest_run": "The learned potentials MACE-MPA-0, PET-MAD, PET-OMat and PET-OMATPES, relaxation in each (2 atoms): 41 s on 4 vCPUs (AMD EPYC)", "time_is_shared_with": ["PET-MAD", "PET-OMATPES", "MACE-MPA-0"]}, {"method": "PET-OMATPES (a learned potential that was trained on r²SCAN), at its own relaxed structure and not DFT's", "program": "UPET 0.3.1; MACE 0.3.16; ASE 3.30", "calculation": "a look by learned potentials", "values": {"volume": 17.08}, "vCPU_hours": 0.29, "longest_run": "The learned potentials MACE-MPA-0, PET-MAD, PET-OMat and PET-OMATPES, relaxation in each (2 atoms): 41 s on 4 vCPUs (AMD EPYC)", "time_is_shared_with": ["PET-MAD", "PET-OMat", "MACE-MPA-0"]}], "the local density approximation": [{"method": "LDA", "program": "our DFT code", "values": {"volume": 16.0, "a": 2.847, "c": 11.85}, "vCPU_hours": 0.057, "longest_run": "Our DFT code, LDA relaxation (3 atoms, 4,608 k-points, 6 steps): 15 s on 4 vCPUs (AMD EPYC)"}], "GGAs": [{"method": "AM05", "program": "VASP 6.6.1", "values": {"volume": 16.6, "a": 2.895, "c": 11.885}}, {"method": "BLYP", "program": "our DFT code", "values": {"volume": 18.09, "a": 2.967, "c": 12.33}, "vCPU_hours": 0.06, "longest_run": "Our DFT code, BLYP relaxation (3 atoms, 3,888 k-points, 4 steps): 16 s on 4 vCPUs (Intel Xeon)"}, {"method": "PBE", "program": "VASP 6.6.1", "values": {"volume": 17.36, "a": 2.935, "c": 12.091}}, {"method": "PBE", "program": "our DFT code", "values": {"volume": 17.38, "a": 2.943, "c": 12.038}, "vCPU_hours": 0.059, "longest_run": "Our DFT code, PBE relaxation (3 atoms, 4,096 k-points, 7 steps): 20 s on 4 vCPUs (Intel Xeon)"}, {"method": "PBEsol", "program": "our DFT code", "values": {"volume": 16.6, "a": 2.899, "c": 11.854}, "vCPU_hours": 0.062, "longest_run": "Our DFT code, PBEsol relaxation (3 atoms, 4,096 k-points, 6 steps): 20 s on 4 vCPUs (AMD EPYC)"}, {"method": "PBEsol", "program": "VASP 6.6.1", "values": {"volume": 16.59, "a": 2.896, "c": 11.865}}, {"method": "revPBE", "program": "our DFT code", "values": {"volume": 17.77, "a": 2.965, "c": 12.127}, "vCPU_hours": 0.061, "longest_run": "Our DFT code, revPBE relaxation (3 atoms, 4,096 k-points, 7 steps): 19 s on 4 vCPUs (Intel Xeon)"}, {"method": "RPBE", "program": "our DFT code", "values": {"volume": 17.92, "a": 2.973, "c": 12.166}, "vCPU_hours": 0.067, "longest_run": "Our DFT code, RPBE relaxation (3 atoms, 4,096 k-points, 8 steps): 25 s on 4 vCPUs (Intel Xeon)"}], "GGAs with dispersion forces": [{"method": "BEEF-vdW", "program": "VASP 6.6.1", "values": {"volume": 17.57, "a": 2.93, "c": 12.276}}, {"method": "optB86b-vdW", "program": "VASP 6.6.1", "values": {"volume": 16.87, "a": 2.913, "c": 11.929}}, {"method": "optB88-vdW", "program": "VASP 6.6.1", "values": {"volume": 17.12, "a": 2.924, "c": 12.016}}, {"method": "PBE+D3", "program": "our DFT code", "values": {"volume": 16.51, "a": 2.887, "c": 11.888}, "vCPU_hours": 0.066, "longest_run": "Our DFT code, PBE+D3 relaxation (3 atoms, 4,096 k-points, 6 steps): 20 s on 4 vCPUs (Intel Xeon)"}, {"method": "rev-vdW-DF2", "program": "VASP 6.6.1", "values": {"volume": 16.92, "a": 2.915, "c": 11.945}}, {"method": "revPBE+D3", "program": "our DFT code", "values": {"volume": 16.1, "a": 2.854, "c": 11.857}, "vCPU_hours": 0.061, "longest_run": "Our DFT code, revPBE+D3 relaxation (3 atoms, 4,608 k-points, 5 steps): 18 s on 4 vCPUs (Intel Xeon)"}, {"method": "rVV10", "program": "VASP 6.6.1", "values": {"volume": 17.5, "a": 2.937, "c": 12.166}}, {"method": "vdW-DF-cx", "program": "VASP 6.6.1", "values": {"volume": 16.66, "a": 2.901, "c": 11.872}}, {"method": "vdW-DF2", "program": "VASP 6.6.1", "values": {"volume": 18.46, "a": 2.978, "c": 12.493}}, {"method": "vdW-DF3-opt2", "program": "VASP 6.6.1", "values": {"volume": 16.85, "a": 2.91, "c": 11.932}}], "meta-GGAs": [{"method": "LAK", "program": "VASP 6.6.1", "values": {"volume": 18.08, "a": 2.965, "c": 12.337}}, {"method": "MS2", "program": "VASP 6.6.1", "values": {"volume": 16.91, "a": 2.949, "c": 11.664}}, {"method": "OFR2", "program": "VASP 6.6.1", "values": {"volume": 16.75, "a": 2.921, "c": 11.776}}, {"method": "revTPSS", "program": "VASP 6.6.1", "values": {"volume": 16.75, "a": 2.915, "c": 11.826}}, {"method": "r²SCAN", "program": "our DFT code", "values": {"volume": 17.08, "a": 2.936, "c": 11.887}, "vCPU_hours": 0.12, "longest_run": "Our DFT code, r²SCAN relaxation (3 atoms, 4,096 k-points, 8 steps): 17 s on 16 vCPUs (Intel Xeon)"}, {"method": "r²SCAN", "program": "VASP 6.6.1", "values": {"volume": 17.09, "a": 2.934, "c": 11.911}}, {"method": "r²SCAN", "program": "ABINIT 10.8.3", "values": {"volume": 17.19, "a": 2.94, "c": 11.929}}, {"method": "r²SCAN+D3", "program": "our DFT code", "values": {"volume": 16.7, "a": 2.913, "c": 11.811}, "vCPU_hours": 0.13, "longest_run": "Our DFT code, r²SCAN+D3 relaxation (3 atoms, 4,096 k-points, 7 steps): 19 s on 16 vCPUs (Intel Xeon)"}, {"method": "r²SCAN+D4", "program": "our DFT code", "values": {"volume": 16.95, "a": 2.928, "c": 11.863}, "vCPU_hours": 0.088, "longest_run": "Our DFT code, r²SCAN+D4 relaxation (3 atoms, 4,096 k-points, 7 steps): 11 s on 16 vCPUs (Intel Xeon)"}, {"method": "r²SCAN+rVV10", "program": "our DFT code", "values": {"volume": 16.89, "a": 2.928, "c": 11.822}, "vCPU_hours": 0.091, "longest_run": "Our DFT code, r²SCAN+rVV10 relaxation (3 atoms, 800 k-points, 5 steps): 10 s on 4 vCPUs (AMD EPYC)"}, {"method": "r²SCAN-L", "program": "VASP 6.6.1", "values": {"volume": 17.24, "a": 2.933, "c": 12.023}}, {"method": "SCAN", "program": "VASP 6.6.1", "values": {"volume": 16.88, "a": 2.944, "c": 11.682}}], "hybrid functionals": [{"method": "B3LYP", "program": "our DFT code", "values": {"volume": 17.65, "a": 2.967, "c": 12.026}, "vCPU_hours": 113, "longest_run": "Our DFT code, B3LYP relaxation (3 atoms, 512 k-points, 5 steps): 5.8 h on 16 vCPUs (Intel Xeon)"}, {"method": "HSE06", "program": "our DFT code", "values": {"volume": 17.1, "a": 2.943, "c": 11.848}, "vCPU_hours": 101, "longest_run": "Our DFT code, HSE06 relaxation (3 atoms, 512 k-points, 5 steps): 5.0 h on 16 vCPUs (Intel Xeon)"}, {"method": "HSE06", "program": "VASP 6.6.1", "values": {"volume": 17.11, "a": 2.961, "c": 11.708}}, {"method": "HSE06+D3", "program": "our DFT code", "values": {"volume": 16.05, "a": 2.882, "c": 11.594}, "vCPU_hours": 103, "longest_run": "Our DFT code, HSE06+D3 relaxation (3 atoms, 512 k-points, 5 steps): 3.5 h on 16 vCPUs (Intel Xeon)"}, {"method": "HSEsol", "program": "our DFT code", "values": {"volume": 16.59, "a": 2.915, "c": 11.712}, "vCPU_hours": 37, "longest_run": "Our DFT code, HSEsol relaxation (3 atoms, 512 k-points, 5 steps): 1.8 h on 16 vCPUs (AMD EPYC)"}, {"method": "PBE0", "program": "our DFT code", "values": {"volume": 17.09, "a": 2.945, "c": 11.82}, "vCPU_hours": 120, "longest_run": "Our DFT code, PBE0 relaxation, unfinished (3 atoms, 512 k-points, spin-polarised): 5.0 h on 16 vCPUs (Intel Xeon)"}, {"method": "r²SCAN0", "program": "our DFT code", "values": {"volume": 16.93, "a": 2.938, "c": 11.766}, "vCPU_hours": 37, "longest_run": "Our DFT code, r²SCAN0 relaxation (3 atoms, 512 k-points, 5 steps): 98 min on 16 vCPUs (AMD EPYC)"}, {"method": "r²SCANh", "program": "our DFT code", "values": {"volume": 17.01, "a": 2.936, "c": 11.835}, "vCPU_hours": 35, "longest_run": "Our DFT code, r²SCANh relaxation (3 atoms, 512 k-points, 5 steps): 93 min on 16 vCPUs (AMD EPYC)"}]}}